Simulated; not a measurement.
{"formula": "MgCdSi2As4", "space_group": "I-4", "property": "dielectric response", "method": {"name": "r²SCAN perturbation theory, at 0 K", "program": "dft", "known_error": "In our tests against measurements, in r²SCAN, electronic permittivities of main-group and closed-shell compounds were typically 4% too high (65 crystals), and static ones under 20 were 4% off (85, mostly measured at room temperature)."}, "notes": ["The indices and the reflectance, at normal incidence, hold well below the gap and above the vibrations, and the polarisability is by Clausius and Mossotti's relation. A single permittivity is a mean over directions, and the single index and the reflectance follow from the mean electronic permittivity. The principal indices are listed lowest first, and the birefringence is their spread.", "Tensors have x along a and y in the plane of a and b, and a Born tensor is that of the atom at its site's listed position, with a row for each direction of the field. An element's sites are numbered in the structure's order.", "The listed frequencies are harmonic, at Γ and transverse, with each degenerate set given once. Stability away from Γ wasn't calculated.", "The static permittivity is for a cell that keeps its shape, so it leaves out any part from a piezoelectric strain.", "The remaining notes are on the crystal's structure and ground state.", "The gap in r²SCAN is typically 20 to 30% too narrow, by our tests."], "structure": {"cell": {"a": 5.912, "c": 10.823}, "sites": [["Mg", "2a", 0, 0, 0], ["Cd", "2c", 0, 0.5, 0.25], ["Si", "2b", 0, 0, 0.5], ["Si", "2d", 0, 0.5, 0.75], ["As", "8g", 0.2114, 0.2535, 0.6229]], "relaxed_in": "r²SCAN", "starting_structure": "a calculated one from the Open Quantum Materials Database"}, "values": {"static_permittivity": 12.2, "electronic_permittivity": 9.95, "ionic_permittivity": 2.24, "refractive_index": 3.15, "principal_refractive_indices": [3.15, 3.15, 3.162], "birefringence": 0.012, "reflectance_below_the_gap": 0.269, "electronic_polarisability_Å3_per_formula_unit": 33.8, "static_permittivity_tensor": [[12.3, 0, 0], [0, 12.3, 0], [0, 0, 12.0]], "electronic_permittivity_tensor": [[9.92, 0, 0], [0, 9.92, 0], [0, 0, 10.0]], "born_charges_e": [{"site": "Mg", "mean": 1.96, "tensor": [[2.12, 0.13, 0], [-0.13, 2.12, 0], [0, 0, 1.65]]}, {"site": "Cd", "mean": 2.1, "tensor": [[2.3, -0.1, 0], [0.1, 2.3, 0], [0, 0, 1.71]]}, {"site": "Si1", "mean": 2.11, "tensor": [[1.95, -0.19, 0], [0.19, 1.95, 0], [0, 0, 2.42]]}, {"site": "Si2", "mean": 2.04, "tensor": [[2.09, 0.55, 0], [-0.55, 2.09, 0], [0, 0, 1.96]]}, {"site": "As", "mean": -2.06, "tensor": [[-2.06, -0.06, 0.11], [0.14, -2.17, -0.16], [-0.03, -0.04, -1.94]]}], "infrared_active_frequencies_cm-1": [65, 82, 130, 131, 182, 204, 280, 288, 365, 371, 386, 390], "permittivity_that_each_adds": [0.13, 0.05, 0.0, 0.1, 0.38, 0.19, 0.12, 0.37, 0.31, 0.05, 0.0, 0.54], "other_optical_frequencies_cm-1": [177, 195, 220], "highest_polar_longitudinal_frequency_cm-1": 407}, "ground_state": {"method": "r²SCAN", "program": "dft", "energy_above_hull_meV_per_atom": 0, "magnetic_order": "none"}, "notes_on_the_results": {"notes": ["Of the 2.24 that the ions add to the mean permittivity, 0.54 comes from the vibration at 390 cm⁻¹ (kinetic energy 80% Si and 19% As), 0.38 from that at 182 cm⁻¹ (63% As and 32% Cd) and 0.37 from that at 288 cm⁻¹ (80% Mg and 18% As). The lowest vibration that adds 0.1 or more is at 65 cm⁻¹ (52% As and 36% Cd), and adds 0.13. The polar vibrations' mean frequency, weighted by what each adds and taken over inverse squares, is 176 cm⁻¹.", "The lowest optical vibration's kinetic energy is 52% As and 36% Cd, and the highest one's 80% Si and 19% As."]}, "run_times": {"this_property": ["r²SCAN DFPT Γ-point phonons, permittivity and Born charges with their ground state (8 atoms, 75 k-points, 672-point k-mesh for the field's response in a reduced basis): 9.8 min on 16 vCPUs (AMD EPYC)."]}}